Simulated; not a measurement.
{"formula": "Hf2ZrCu4Si4", "space_group": "Immm", "property": "plasma frequency and Fermi velocity", "method": {"name": "r²SCAN", "program": "The DFT code and BoltzTraP2 26.3.1", "known_error": "In our tests on 28 metals, its plasma frequencies missed the measured ones by 13% in the median and were mostly too high, most of all in the magnets Fe and FeSn, at 1.7 and 2.6 times the measured."}, "notes": ["BoltzTraP2 interpolated the bands from 210 irreducible k-points. The sums over the Fermi surface are at 300 K, without spin–orbit coupling. The plasma frequency is Drude's, unscreened. All electrons are taken to have one mean free path λ, which isn't calculated. Correlations that make electrons heavier are left out."], "values": {"plasma_frequency_eV": 3.52, "rms_fermi_velocity_1e5_m_per_s": 4.24, "resistivity_times_mean_free_path_1e-16_ohm_m2": 18.6, "lowest_plasma_frequency_eV": 3.21, "highest_plasma_frequency_eV": 3.98, "resistivity_times_mean_free_path_along_best_axis_1e-16_ohm_m2": 14.8, "resistivity_times_mean_free_path_along_worst_axis_1e-16_ohm_m2": 23.3}, "structure": {"cell": {"a": 3.9, "b": 6.353, "c": 12.98}, "sites": [["Hf", "4i", 0, 0, 0.3755], ["Zr", "2b", 0, 0.5, 0.5], ["Cu", "8l", 0, 0.1928, 0.1701], ["Si", "4g", 0, 0.3101, 0], ["Si", "4j", 0.5, 0, 0.2165]], "relaxed_in": "r²SCAN", "starting_structure": "a calculated one from the Open Quantum Materials Database"}, "ground_state": {"method": "r²SCAN", "program": "dft", "energy_above_hull_meV_per_atom": 4, "magnetic_order": "none"}, "notes_on_the_results": {"notes": ["The plasma frequency is 3.98 eV along b, 3.33 along a and 3.21 along c, with a root mean square of 3.52. On their own k-mesh, these sums have 0.39 states per eV and atom at the Fermi level.", "The resistivity times λ is 14.8 × 10⁻¹⁶ Ω m² along b, 19.6 along c and 23.3 along a, with a harmonic mean of 18.6."]}, "run_times": {"this_property": ["r²SCAN single point with band energies, 3 runs (11 atoms, 288 k-points): from 11 s (bands at 93 k-points) to 16 s (bands at 320 k-points) on 16 vCPUs (AMD EPYC), summing to 40 s.", "BoltzTraP2, band interpolation and Boltzmann transport, 2 runs (11 atoms, 6 bands): 5 s (93 irreducible k-points) and 5 s (210 irreducible k-points) on 4 vCPUs (AMD EPYC).", "Together these used 11 vCPU-minutes."]}}